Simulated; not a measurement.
{"formula": "Sr4Ta2O9", "space_group": "P6_3/m", "property": "point defect", "of": {"defect": "W on Ta's site"}, "method": {"name": "r²SCAN supercell at one k-point, searched from several starting structures in PBEsol, relaxed in VASP, given its energies by single points in our DFT code, corrected for its size, and set against HSE06's band edges", "program": "VASP 6.6.1 for the supercells' structures, with our DFT code for their energies, our DFT code for the band edges and the permittivity, our DFT code for the search for higher spins, and pydefect 0.10.1 for the correction", "known_error": "Twenty donors' levels were 0.15 eV from measured ones on average, but the seven deeper than 0.1 eV were 0.4 off and the worst 1.4; formation energies were 0.5 eV off for Schottky and Frenkel pairs, nearly all in halides, and a like calculation of neutral oxygen vacancies was 0.8 eV off. All those tests but the oxygen vacancies' had VASP's energies for the supercells, and not our DFT code's. For those energies the cells weren't relaxed again in our DFT code, which would usually change the energies only slightly. A capture's relaxation and emission peak are more sensitive to that."}, "notes": ["Charges from +1 to −3 were calculated, in a supercell of 90 atoms whose images lie 10.2 Å apart. There, at one mean-value k-point, away from Γ, VASP relaxed 19 defect structures with PBEsol, and then, with r²SCAN, the best at each charge that the defect held. A relaxation stops, often at its first step in the second functional, once it is predicted to gain under 4 meV more in the first or 8 meV in the second, and that gain is counted. One that runs out of steps may have up to 50 meV left. The size correction (after Kumagai and Oba) uses a static permittivity of 15 to 24 by axis.", "Spin–orbit coupling is left out, though it is strong in the 5d shell of W, so any level or spin that involves that shell is less sure.", "The remaining notes are on the crystal's structure and ground state.", "In a wide-gap oxide of Ti, V, Nb, Ta, Mo or W, the gap in r²SCAN is typically 0 to 15% below the measured edge of absorption, by our tests."], "caution": "Some of these results are doubtful; see the notes after them.", "structure": {"cell": {"a": 5.885, "c": 15.69}, "sites": [["Sr", "2a", 0, 0, 0.25], ["Sr", "2b", 0, 0, 0], ["Sr", "4f", "1/3", "2/3", 0.1375], ["Ta", "4f", "1/3", "2/3", 0.6548], ["O", "6h", 0.4495, 0.04, 0.25], ["O", "12i", 0.0823, 0.3506, 0.6029]], "relaxed_in": "r²SCAN", "starting_structure": "a calculated one from the Alexandria database"}, "values": {"host_band_gap_eV": 5.89, "stable_charges": [1, 0, -1, -2, -3], "transition_levels": [{"charges": "+1/0", "above_valence_band_eV": 4.25, "below_conduction_band_eV": 1.64}, {"charges": "0/-1", "above_valence_band_eV": 4.79, "below_conduction_band_eV": 1.1}, {"charges": "-1/-2", "above_valence_band_eV": 5.24, "below_conduction_band_eV": 0.65}, {"charges": "-2/-3", "above_valence_band_eV": 5.68, "below_conduction_band_eV": 0.21}], "formation_energy_with_fermi_level_at_valence_band_top_eV": {"+1": -3.23, "0": 1.02, "-1": 5.82, "-2": 11.06, "-3": null}, "formation_energy_with_fermi_level_in_mid_gap_eV": -0.28, "growth_for_these_energies": {"favours_the_defect": "most", "chemical_potentials_from_elements_at_0_K_eV": {"W": 0.0, "Ta": -2.61}, "in_equilibrium_with": ["elemental W", "solid Sr₆Ta₂O₁₁ (structure by analogy)", "solid Sr₅Ta₄O₁₅ from the Materials Project", "solid Sr₃WO₆ from the Materials Project"]}, "unpaired_electrons": {"+1": 0, "0": 1, "-1": 0, "-2": 1, "-3": 2}, "capture_of_a_carrier": {"charge_before": 0, "captures": "hole", "zero_phonon_line_eV": 4.25, "relaxation_energy_eV": 1.16, "mean_phonon_energy_meV": 68, "huang_rhys_factor": 17.0, "classical_barrier_to_nonradiative_capture_eV": 2.07, "emission_peak_if_radiative_eV": 3.09, "emission_width_at_300_K_eV": 0.71}}, "ground_state": {"method": "r²SCAN", "program": "our DFT code", "energy_above_hull_meV_per_atom": 7, "magnetic_order": "none"}, "notes_on_the_results": {"notes": ["Aligned by the mean electrostatic potential, HSE06's valence-band top lies 0.75 eV below r²SCAN's, and its conduction-band bottom 0.26 eV above r²SCAN's, whose gap is 4.88 eV with the supercell's settings. These values leave out spin–orbit coupling, which narrows the ground state's gap by 0.03 eV. Unless it is said below, a deep level stays put while those edges move, so its depth changes by that edge's shift.", "The formation energies and levels are from single points in our DFT code with r²SCAN, at the same k-point, on the structures that VASP relaxed: the perfect cell's and the defect's at charges of +1, 0, −1, −2 and −3. The elements' energies are our DFT code's too, as the chemical potentials are. The structures, the spins, the orbitals that decide which states count and the relaxation that follows a capture are VASP's. So are r²SCAN's own gap and band edges above, and the energy by which the perfect crystal traps a carrier, which therefore compares only roughly with the energies here.", "At a charge of +1, it has 6 O at 1.82 to 2.10 Å, where Ta had 6 O at 1.89 to 2.15 Å. At a charge of 0, with one unpaired electron and 66% of the atoms' spin on one W, it has 6 O at 1.87 to 2.13 Å, where Ta had 6 O at 1.89 to 2.15 Å. At a charge of −1, it has 6 O at 1.90 to 2.14 Å, where Ta had 6 O at 1.89 to 2.15 Å. At a charge of −2, with one unpaired electron and 75% of the atoms' spin on two Ta, it has 6 O at 1.91 to 2.14 Å, where Ta had 6 O at 1.89 to 2.15 Å. At a charge of −3, with two unpaired electrons and 62% of the atoms' spin on one W and one Ta, it has 6 O at 1.96 to 2.19 Å, where Ta had 6 O at 1.89 to 2.15 Å, and lies 0.3 Å off the site.", "Where a closed shell's last filled and first empty orbitals lay close in energy and were at least partly localised, our DFT code relaxed it in r²SCAN both without spin and as a triplet. For the charge of −3, where they lay 0.12 eV apart, the triplet was then relaxed in VASP too, and there it lies 0.19 eV lower than the closed shell, and so takes its place. No state with opposed spins and no net moment was sought.", "At a charge of 0 the defect can capture a hole from the valence-band top, which frees 4.25 eV. The atoms then move, by 3.8 amu^½ Å in mass-weighted distance, and give 1.16 eV to phonons, so the emission peaks at 3.09 eV. Of that relaxation, 0.30 eV is the correction for the cell's size, mostly for the ions' polarisation beyond it. The motion and its forces are only those within the cell. By the forces that set off that motion, the phonons' mean energy is 68 meV, and so the Huang–Rhys factor is 17. That makes the band 0.66 eV wide at half its height in the cold, and 0.71 eV at 300 K. The two states' parabolas cross 2.1 eV up, which is the classical barrier to capture without light. Any error in HSE06's gap passes into these energies. Stiff modes rule the phonons' mean energy, so the Huang–Rhys factor is a lower bound. This isn't the light of a transition within W's own d or f shells, which wasn't calculated. The hole is taken from its band's edge, though by this method it first traps itself in this crystal, by 0.87 eV, which would lower the zero-phonon line by as much. In our tests in GaN, this method's emission peaks were 0.15 to 0.9 eV too low.", "Where W has a partly filled d or f shell, its levels are less sure, since r²SCAN misplaces such a shell. That near the conduction-band bottom, and at so high a charge, (−2/−3) may not lie in the gap at all, given the error of the correction for the cell's size.", "O₂ is taken as no richer than at 1000 K and 1 bar, and all else is at 0 K. With the Fermi level less than 3.23 eV above the valence-band top, or near enough to the conduction-band bottom, its energy may be below zero, and if so it would form until it had pushed the Fermi level back.", "The level (−2/−3) lies inside r²SCAN's own conduction band, and would leave the gap if it moved with that edge to HSE06's. By this method, the last electron at a charge of −2 and −3 is bound hardly more deeply, if at all, than one that traps itself in the perfect crystal, which gains 0.85 eV with its self-interaction avoided. So it may belong or pass to the host, and those charges may not be stable. Each charge's spin was chosen at a k-point that splits degenerate levels, and in PBEsol unless another came close there or a triplet was run as above, so a higher one may be the true one. Only the nearest neighbours are listed, so longer bonds may be left out. In such a compound of Ta, HSE06's gap may be too wide as well as too narrow, and the levels' depths err with it. The edges' error also passes into the formation energies of charged states, and of those with a shallow or localised carrier.", "At one or more charges, the potentials at the distant atoms, on which the correction for the supercell's size is aligned, disagree among themselves. So that correction is unusually uncertain there, and the values that it's likeliest to spoil aren't given.", "The remaining notes are on the crystal's structure and ground state.", "The crystal lies 7 meV per atom above another structure of this formula, one from Alexandria in space group P2_1/c."]}, "run_times": {"this_property": ["Our DFT code, HSE06 single point with band energies (30 atoms, 32 k-points, bands at 2 k-points): 2.7 min on 16 vCPUs (AMD EPYC).", "Our DFT code, r²SCAN single point with band energies (30 atoms, 50 k-points, bands at 4 k-points): 17 s on 4 vCPUs (AMD EPYC).", "Our DFT code, r²SCAN DFPT Γ-point phonons, permittivity and Born charges with their ground state (30 atoms, 32 k-points, further k-points of its own for the field's response): 62 s on 16 vCPUs (AMD EPYC).", "pydefect, finite-size charge corrections, 24 runs: 2 to 5 s each on 4 vCPUs (AMD EPYC), summing to 65 s.", "Our DFT code, r²SCAN relaxation of a supercell's atoms, to compare its spins, 2 runs (90 atoms, 1 k-point): 2.9 min (3 steps) and 20 min (spin-polarised, 7 steps) on 4 vCPUs (Intel Xeon).", "Our DFT code, r²SCAN single point, 6 runs (90 atoms, 1 k-point): from 35 s to 2.0 min (spin-polarised, charged cell) on 4 vCPUs (Intel Xeon), summing to 8.1 min.", "Its runs, timed or not, include those on the perfect crystal, and any on an element, but not those behind its hull of competing phases."]}}